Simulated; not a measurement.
{"formula": "CsPb2MnCl8", "space_group": "P-1", "property": "magnetic ordering temperature, exchange couplings and magnons", "method": {"name": "r²SCAN+U+rVV10 (U = 1.7 eV on Mn) fit to collinear orders' energies, with a classical Monte Carlo", "program": "The DFT code and UppASD 6.0.2", "known_error": "On oxides and fluorides with a U it was mostly too low, and came within a quarter of the measured ordering temperature for 7 of 9 in our first test but only 1 of 11 in a second, where it gave 0.1 to 2 times the measured one, and it was far too high for a ferromagnetic iodide."}, "notes": ["The couplings are from the energies of collinear orders, with the relaxed crystal held. 14 runs were made, in cells of up to 24 atoms. The k-meshes have 16 to 18 points.", "The Curie–Weiss temperature is much rougher than an ordering temperature, and can have the wrong sign where couplings compete.", "A coupling's neighbours are the number of such pairs that an atom of its first site has, on average.", "With the same couplings, quantum spins S would have mean-field and Curie–Weiss temperatures (S + 1)/S times as large as these classical ones.", "With a U the couplings and magnons may still be too strong. Classical spins order too low, which can hide that in the temperature.", "The values leave out spin–orbit coupling.", "The remaining notes are on the crystal's structure and ground state.", "In our tests on five chlorides and bromides, the gap in r²SCAN with a U was up to 1.5 eV too narrow.", "r²SCAN+U+rVV10 can choose the wrong magnetic order, or give one to a crystal that really has none."], "caution": "Some of these results are doubtful; see the notes after them.", "values": {"neel_temperature_K": 4.2, "mean_field_temperature_K": 17, "curie_weiss_temperature_K": -17, "model_keeps_the_order": true, "magnon_bandwidth_meV": 2.2, "fastest_magnon_speed_km_per_s": 2.1, "mean_spins_with_what_they_induce_μB": {"Mn": 4.0}, "chief_couplings": [{"pair": "Mn–Mn", "distance_Å": 6.54, "neighbours": 2, "spins": "opposed", "J_meV": -2.02}, {"pair": "Mn–Mn", "distance_Å": 8.52, "neighbours": 2, "spins": "opposed", "J_meV": -0.18}]}, "structure": {"cell": {"a": 6.544, "b": 6.564, "c": 8.525, "alpha": 110.08, "beta": 89.42, "gamma": 91.87}, "sites": [["Cs", "1a", 0, 0, 0], ["Pb", "2i", 0.4567, 0.4471, 0.7397], ["Mn", "1g", 0, 0.5, 0.5], ["Cl", "2i", 0.0379, 0.4129, 0.7765], ["Cl", "2i", 0.2439, 0.2487, 0.3791], ["Cl", "2i", 0.2507, 0.7695, 0.5997], ["Cl", "2i", 0.4858, 0.7779, 0.041]], "relaxed_in": "r²SCAN+U+rVV10 (U = 1.7 eV on Mn)", "starting_structure": "a calculated one from the Alexandria database"}, "ground_state": {"method": "r²SCAN+U+rVV10", "program": "dft", "energy_above_hull_meV_per_atom": 40, "magnetic_order": "antiferromagnetic"}, "notes_on_the_results": {"notes": ["They are fitted to E = −Σ J e·e over pairs of unit vectors, so a positive J favours parallel spins. There are 5 couplings, out to 9.1 Å, which take in those of longer bonds. Of the couplings, 3 are too small to tell from none, and taken as none. The fit misses the energies by 0.03 meV per spin, where those energies span 4.4 meV per spin.", "All of one atom's couplings add up to: Mn +4.39 meV. In such a sum each counts as positive where it favours this order. In the model, parallel spins lie 4.4 meV per spin above this order, with the structure held.", "In the model this order is stable against every small turn, so no spiral, canting or other order lies lower.", "In one direction its order has next to no stiffness, since its layers or chains are hardly coupled or since couplings cancel, and a lone layer or chain of such spins never quite orders. So the Monte Carlo's figure is only an estimate: the temperature at which the order spreads across the finite sample that was simulated, or across one of its layers. Whether and where the real crystal orders would depend on its anisotropy and on quantum fluctuations, which are left out.", "The magnons are from linear spin-wave theory without anisotropy. The long waves' speed in the slowest direction couldn't be settled."]}, "run_times": {"this_property": ["r²SCAN+U+rVV10 single point, 14 runs (24 atoms, spin-polarised): from 6 s (18 k-points) to 32 s (16 k-points) on 16 vCPUs, summing to 4.5 min.", "UppASD, classical Heisenberg Monte Carlo temperature scan with the model's ground state and spin waves (2 spins and 4 couplings per cell, supercells of some thousands of spins): 27 s on 16 vCPUs (AMD EPYC).", "Together these used 80 vCPU-minutes."]}}